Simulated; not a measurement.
{"formula": "LaZnSi", "space_group": "P6_3/mmc", "property": "relaxed structure and formation energy", "method": {"name": "r²SCAN", "program": "dft", "known_error": "On alloys and other crystals with few anions or none in our tests, it missed measured formation enthalpies by 0.05 eV per atom and volumes by 1.5% on average. Its competing phases and elements may have used any of our builds. Put on one zero, their energies agreed within 0.13 meV per atom in nine of ten, but about one magnetic run in fifty ended in another state."}, "notes": ["A learned potential took the relaxation's first steps, and DFT finished it. No distortion of lower symmetry was looked for, except any that an order of spins or orbitals brings, so the crystal may be unstable against one.", "The hull is built from a list of measured and predicted phases of these elements, in the same method. Most of those were relaxed by a learned potential and then loosely by DFT, which in a few left the potential's cell as it was.", "The states at the Fermi level are averaged over about 0.1 eV.", "The formation energy is relative to double hcp La, hcp Zn and diamond Si."], "structure": {"cell": {"a": 4.201, "c": 8.844}, "sites": [["La", "2a", 0, 0, 0], ["Zn", "2c", "1/3", "2/3", 0.25], ["Si", "2d", "1/3", "2/3", 0.75]], "relaxed_in": "r²SCAN", "before_relaxation": {"source": "a calculated one from the Alexandria database", "space_group": "P6_3/mmc", "cell": {"a": 4.225, "c": 8.759}, "sites": [["La", "2a", 0, 0, 0], ["Zn", "2c", "1/3", "2/3", 0.25], ["Si", "2d", "1/3", "2/3", 0.75]]}}, "values": {"formation_energy_eV_per_atom": -0.726, "energy_above_hull_meV_per_atom": 0, "cohesive_energy_eV_per_atom": 4.08, "band_gap_eV": 0.0, "states_at_fermi_level_per_eV_per_atom": 0.64, "unenhanced_sommerfeld_coefficient_mJ_per_K2_per_mol_of_atoms": 1.51, "density_g_per_cm3": 5.71, "volume_Å3_per_atom": 22.53, "magnetic_order": "none", "dimensions_of_bonding": 3, "is_polar": false, "nearest_neighbours_Å": {"Zn–Si": 2.43, "La–Zn": 3.28}, "neighbours": {"La": "6 Zn at 3.28 Å and 6 Si at 3.28 Å", "Zn": "3 Si at 2.43 Å and 6 La at 3.28 Å", "Si": "3 Zn at 2.43 Å and 6 La at 3.28 Å"}, "lowest_mixture_of_other_formulas": [{"formula": "La3Zn2Si4", "space_group": "C2/m", "share_of_atoms": 0.5, "formation_energy_eV_per_atom": -0.773, "structure_is_from": "Alexandria"}, {"formula": "La3Zn4Si2", "space_group": "C2/m", "share_of_atoms": 0.5, "formation_energy_eV_per_atom": -0.594, "structure_is_from": "Alexandria"}], "energy_above_that_mixture_meV_per_atom": -42}, "notes_on_the_results": {"notes": ["Another structure of this formula, one built by analogy with a form of LaZnSn, in space group P6_3/mmc too, lies 3 meV per atom above the crystal, which counts as a tie, and has nearly the same volume.", "No lower state came from starting with parallel or opposed spins. The first, coarse run had moments, which died in the relaxation."]}, "run_times": {"relaxation_and_ground_state": ["The learned potential PET-MAD, first guess at the structure, which DFT may not use (6 atoms): 11 s on 4 vCPUs (AMD EPYC).", "r²SCAN single point, 9 runs: from 8 s (6 atoms, 324 k-points, light settings) to 33 s (12 atoms, 162 k-points, spin-polarised, light settings) on 4 vCPUs (Intel Xeon), summing to 2.2 min.", "r²SCAN single point, 2 runs (12 atoms, 200 k-points, spin-polarised, light settings): 7 s each on 16 vCPUs (AMD EPYC).", "r²SCAN relaxation, 3 runs (6 atoms): from 4 s (864 k-points, 3 steps) to 12 s (405 k-points, spin-polarised, 4 steps) on 16 vCPUs, summing to 21 s.", "r²SCAN single point with band energies (6 atoms, 500 k-points, bands at 158 k-points): 22 s on 4 vCPUs (Intel Xeon).", "Together these used 20 vCPU-minutes."]}}